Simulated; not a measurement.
{"formula": "La6Pd2N", "space_group": "P2_1/c", "property": "electric field gradients and quadrupole couplings", "method": {"name": "r²SCAN", "program": "dft", "known_error": "In our tests on 74 crystals, 83 quadrupole couplings of various elements lay typically 10% from the measured ones, and within 25% four times in five, though small ones can be far off."}, "notes": ["The gradients are for atoms at rest. Vzz is the tensor's principal value of largest size. A coupling is the size of eQVzz/h, for the isotope's tabulated quadrupole moment Q (Stone, IAEA, INDC(NDS)-0833, 2021). A site's number counts its element's sites in the structure's order."], "caution": "Some of these results are doubtful; see the notes after them.", "structure": {"cell": {"a": 6.764, "b": 7.373, "c": 12.257, "beta": 122.26}, "sites": [["La", "4e", 0.113, 0.1941, 0.4419], ["La", "4e", 0.2556, 0.6657, 0.4384], ["La", "4e", 0.36, 0.0341, 0.234], ["Pd", "4e", 0.1844, 0.104, 0.7423], ["N", "2a", 0, 0, 0]], "relaxed_in": "r²SCAN", "starting_structure": "a calculated one from the Alexandria database"}, "values": {"sites": {"La1": {"Vzz_1e21_V_per_m2": -13.7, "asymmetry": 0.86, "isotope": "139La", "quadrupole_coupling_size_MHz": 68.2, "highest_NQR_line_MHz": 13.5}, "La2": {"Vzz_1e21_V_per_m2": -13.4, "asymmetry": 0.47, "isotope": "139La", "quadrupole_coupling_size_MHz": 66.6, "highest_NQR_line_MHz": 13.9}, "La3": {"Vzz_1e21_V_per_m2": -14.2, "asymmetry": 0.57, "isotope": "139La", "quadrupole_coupling_size_MHz": 70.7, "highest_NQR_line_MHz": 14.6}, "Pd": {"Vzz_1e21_V_per_m2": null}, "N": {"Vzz_1e21_V_per_m2": -0.49, "asymmetry": 0.66, "Vzz_axis": "at 15° to its shortest bond (to La)", "isotope": "14N", "quadrupole_coupling_size_MHz": 0.241, "highest_NQR_line_MHz": 0.22}}}, "ground_state": {"method": "r²SCAN", "program": "dft", "energy_above_hull_meV_per_atom": 17, "magnetic_order": "none"}, "notes_on_the_results": {"notes": ["In 10²¹ V/m², Vzz comes out as +9.91 (asymmetry 0.25) at Pd. That isn't given as a value, since it's what is left of large parts that cancel, on which our codes have disagreed.", "By Löwdin's projections, N's p orbital along the axis of Vzz holds 1.36 electrons, and the two across it 1.36 each on average. These counts move charge from anions to cations, so they compare only between sites with like neighbours, and to about 0.03 electron. In our tests an imbalance of under 0.2 electron followed the gradient poorly.", "At La1, La2 and La3, a coarser mesh of k-points may change the gradient by up to a quarter, or by 0.04 × 10²¹ V/m² where it is small.", "Where the asymmetry is near 1, Vzz's sign and axis say little."]}, "run_times": {"this_property": ["r²SCAN single point with electric field gradients, 2 runs (18 atoms): 19 s (180 k-points) and 33 s (360 k-points) on 16 vCPUs (AMD EPYC).", "r²SCAN single point (18 atoms, 180 k-points): 30 s on 16 vCPUs (AMD EPYC).", "Together these used 22 vCPU-minutes."]}}